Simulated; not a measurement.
{"formula": "Ca2HfO4", "space_group": "Pbam", "property": "orbital make-up of the electronic states", "method": {"name": "r²SCAN, with Löwdin's projections of the states", "program": "our DFT code", "known_error": "In our tests on 61 crystals, our DFT code and VASP agreed within 0.05 eV on a centre and 1 point on a share nine times in ten, but another choice of orbitals often changes a share by 10 to 60% of itself, and typically moves a centre by 0.1 eV, or by 0.3 for an early metal's d and 0.7 for a metal's p."}, "notes": ["Our DFT code projects the states on free atoms' orbitals, made orthogonal by Löwdin's method, and our own script averages over energy, so counts and shares are approximate.", "A shell's centre is the mean energy of the middle 80% of its filled states, over all its element's atoms, and its marks are the means around their 10% and 90% points. Its count includes its share of the bonds, so a formally empty shell has one too.", "What a shell has below the lowest energy that is counted, as in the 2s bands of N, O and F, is left out, so its count can be short.", "Energies are from the valence-band top, and states are counted down to −12 eV. A shell may have gaps between its marks, so its centre is a mean and needn't be a level. Weight in a distant band can pull a mark far out, and the centre too.", "The shares of the highest filled and the lowest empty state are means over any states that are degenerate with them. Those within 0.3 eV can differ, since a flatter band nearby can outweigh that state.", "The rest of the states lies in shells that aren't named, such as most elements' outer s, or in no orbital, as between the atoms. Most metals' empty p shells aren't projected on, so their neighbours' counts and shares take in part of that weight.", "The empty d shell of Ca is projected on for the shares, and not for the counts.", "The d shell of Ca is wide enough to take in part of the neighbours' states, so its weight in the filled states can be too high.", "These states are calculated without spin–orbit coupling, which would split Hf 5d.", "The remaining notes are on the crystal's structure and ground state.", "The gap in r²SCAN is typically 20 to 30% too narrow, by our tests."], "caution": "The crystal's structure or ground state is in some doubt; see the notes after the results.", "values": {"filled_shells": {"Hf 5d": {"electrons_per_atom": 1.7, "centre_eV": -2.73, "lower_mark_eV": -3.5, "upper_mark_eV": -1.6}, "O 2p": {"electrons_per_atom": 5.2, "centre_eV": -1.67, "lower_mark_eV": -3.2, "upper_mark_eV": -0.5}}, "shares_within_0.3_eV_of_the_valence_band_top_percent": {"O 2p": 95, "Ca 3d": 2, "the rest": 3}, "shares_within_0.3_eV_of_the_conduction_band_bottom_percent": {"Hf 5d": 38, "Ca 3d": 30, "O 2p": 10, "the rest": 22}, "shares_of_the_highest_filled_state_percent": {"O 2p": 96, "Ca 3d": 1, "the rest": 2}, "shares_of_the_lowest_empty_state_percent": {"Hf 5d": 34, "Ca 3d": 31, "O 2p": 8, "the rest": 27}}, "structure": {"cell": {"a": 5.709, "b": 9.847, "c": 3.263}, "sites": [["Ca", "4g", 0.0669, 0.3195, 0], ["Hf", "2b", 0, 0, 0.5], ["O", "4g", 0.2278, 0.0445, 0], ["O", "4h", 0.138, 0.8066, 0.5]], "relaxed_in": "r²SCAN", "starting_structure": "a calculated one from the Materials Project"}, "ground_state": {"method": "r²SCAN", "program": "our DFT code", "energy_above_hull_meV_per_atom": 3, "magnetic_order": "none"}, "notes_on_the_results": {"notes": ["The remaining notes are on the crystal's structure and ground state.", "Learned potentials relaxed some other structures of this formula and put them higher, and DFT didn't calculate them, so one may still be lower."]}, "run_times": {"this_property": ["Our DFT code, r²SCAN single point with density of states, 2 runs (14 atoms, 120 k-points, 1,020-point k-mesh for the density of states): 11 to 30 s each on 16 vCPUs.", "Of these, the runs added for the analysis of the shells used 8.0 vCPU-minutes.", "Of these, the runs added for the analysis of the band edges used 2.9 vCPU-minutes."]}}